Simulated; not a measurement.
{"film": "amorphous In₂O₃", "defect": "one added H", "method": "Plane-wave PAW DFT in VASP 6.6.1, with the potentials In_d, Ga_d_GW, Zn, O and H, at 450 eV, in a periodic amorphous cell of about 72 metal atoms, made self-consistent at the one k-point (¼, ¼, ¼). Each run begins with a rough one in PBEsol, which in a charged cell gives a BRMIX warning, as it starts from neutral atoms. Every run is a single point at a structure that r²SCAN relaxed in our DFT code, in a cell that a learned potential had quenched. A defect's structure is a minimum from a search about one site. It needn't be the lowest there, nor its charge the stable one. The cell has one defect for about 100 O, and a uniform background cancels any charge. Its O are matched to the perfect film's by the least movement, which also names any vacant site, and a distance from the defect is from the nearest of that site and its H. The O K edge is the absorption of X-rays by one O's 1s electron, in the dipole approximation, as the mean of three polarisations. The cell is made self-consistent, without spin, with a whole 1s electron or half of one taken from that O and from the cell, in the meta-GGA r²SCAN or LAK. With that density held, the empty levels are found at four special k-points. A line's energy is its level, plus the cost in total energy of the whole hole in the same functional, plus one constant for each method, which puts crystalline ZnO's highest peak at 537.6 eV, the median of seven published spectra, which span 1.1 eV. Lines are Gaussians, 1 eV wide at half height, and there are no vibrations or excitations of a second electron. Everything is for 528 to 548 eV. The edge is where the cross-section first reaches 0.25 Mb, the mean energy is weighted by it, and a peak is a maximum that stands out by 3% of the highest. An initial-state shift is the depth of r²SCAN's 1s level with no hole, less the mean in the perfect cell. For that, the levels of the half of the atoms that lie furthest from the defect are aligned with the perfect cell's. The O is the hydroxyl's, or at a vacancy the one within 4 Å whose level the vacancy changes most, up or down. It's compared with the O at the same site of the perfect film. A film's spectrum would be the mean over all its O. The initial-state shifts aren't corrected for the charged defect's periodic images or background. In, Ga and Zn count as bonded to O within 2.65, 2.35 and 2.5 Å, and to H within 2.45, 2.2 and 2.25, and H to O within 1.3.", "film's_making": "The film is modelled by 7 cubic, periodic and stoichiometric cells of 180 atoms, with no surface and no hydrogen of their own. A learned potential cooled each from a melt, at 30 K/ps from 1,900 to 700 K, at no pressure. Most compositions were cooled more slowly, but those like this one then tend to crystallise. 5 more of this film's cells were dropped for beginning to crystallise. r²SCAN relaxed the cells to zero pressure, though a cube keeps a shear stress of about 1 GPa, and aged them: it put a vacancy (neutral, and +2) or a proton at each O, or a hydride beside each metal atom, relaxed, undid that and relaxed again, and kept any form that was over 0.04 eV lower with no O–O or metal–metal bond. A wider search can still find lower ones. A sputtered or ALD film isn't made so, and its structure may differ.", "known_errors": "At three sites in r²SCAN with a whole hole, a 3×3×3 mesh in place of the four k-points changed the cross-section by 1% on average, and moved the edge and peaks by at most 0.1 eV, though a faint peak can come or go. No larger cell was tried, and no second code has repeated a spectrum.", "lab_check": "Six measured peaks of crystalline β-Ga₂O₃, In₂O₃ and Mg(OH)₂ were compared with our nearest ones. On the scale that we had fixed beforehand, from the highest peaks of ZnO and MgO, r²SCAN's with a whole hole were 1.0 eV off on average, or 30% of the peaks' spacing, which misses our bar of 15%. That matched different peaks of MgO, so after seeing the spectra we set the scale here on ZnO alone. On it the miss is 0.5 eV (15%) with a whole hole in either functional, which is no fresh test. Half a hole does as well on the oxides, but gives no separate first peak in the hydroxide. The heights weren't checked, and we found no measured spectrum of a film like these or of a defect.", "series": "O K edges: added H atoms in amorphous In₂O₃", "cell": {"name": "cell 5, site 174", "atoms_with_no_defect": "In72 O108", "side_Å": 13.43, "film's_density_g/cm³": 6.77}, "charge": "+1", "hydrogen_is": "a hydroxyl", "atoms_within_4_Å_of_the_defect_or_described_below,_by_their_numbers_in_this_cell,_xyz_in_Å": "H 180: 0.00 0.00 0.00; O 108: 0.74 -0.63 0.11; O 92: -1.41 1.29 -0.09; In 67: 0.41 2.45 -0.63; In 40: -0.05 -2.37 1.26; O 174: 1.58 1.92 1.10; In 17: -2.71 -0.58 -0.52; O 84: -1.46 -2.41 -0.28; In 60: 2.17 0.09 1.88; In 55: 2.50 -0.37 -1.35; O 175: 1.09 -1.06 -2.74; O 91: 1.78 1.53 -2.08; O 149: -1.84 -0.72 -2.45; In 9: -0.38 -2.32 -2.14; O 179: -1.13 -1.57 2.77; O 111: 1.79 -1.94 2.17; In 22: -1.78 2.64 1.70; O 133: 3.61 -0.19 0.37; O 171: -0.61 2.61 -2.53; In 5: -2.61 2.24 -1.92; In 11: 0.51 1.01 -3.80", "O": "atom 108", "is": "a hydroxyl's O", "neighbours_(and_how_many_O_each_metal_has)": "In at 2.23 Å (5 O), In at 2.31 Å (5 O), In at 2.38 Å (5 O); H at 0.980 Å", "from_the_defect_Å": 0.98, "in_the_perfect_film": "In at 2.13 Å (5 O), In at 2.14 Å (6 O), In at 2.26 Å (5 O)", "moved_from_there_Å": 0.11, "initial-state_shift_in_r²SCAN_eV": 0.83, "of_which_the_change_from_the_perfect_film_eV": 1.46, "absorption_in_the_perfect_film": {"cross-section_in_Mb_at_every_0.5_eV_from_528_eV": {"r²SCAN, whole hole": "0.00 0.00 0.00 0.02 0.06 0.14 0.27 0.47 0.69 0.84 0.88 0.78 0.64 0.53 0.53 0.59 0.60 0.64 0.70 0.73 0.74 0.76 0.70 0.55 0.50 0.51 0.45 0.36 0.31 0.31 0.33 0.33 0.34 0.35 0.36 0.39 0.39 0.37 0.37 0.36 0.36", "r²SCAN, half a hole": "0.00 0.01 0.02 0.06 0.11 0.21 0.34 0.50 0.68 0.86 0.96 0.91 0.71 0.60 0.66 0.70 0.70 0.72 0.73 0.80 0.94 0.99 0.84 0.70 0.72 0.71 0.58 0.45 0.39 0.39 0.39 0.39 0.38 0.39 0.43 0.45 0.43 0.42 0.41 0.40 0.41", "LAK, whole hole": "0.00 0.00 0.01 0.02 0.06 0.15 0.28 0.48 0.68 0.83 0.87 0.77 0.63 0.52 0.51 0.56 0.57 0.62 0.67 0.70 0.70 0.72 0.67 0.54 0.49 0.50 0.45 0.37 0.32 0.32 0.33 0.33 0.34 0.34 0.35 0.39 0.39 0.37 0.36 0.36 0.37"}, "peaks_in_eV_(and_Mb)": {"r²SCAN, whole hole": "532.9 (0.89), 538.5 (0.76), 545.7 (0.39)", "r²SCAN, half a hole": "533.1 (0.96), 538.3 (0.99), 540.2 (0.73), 545.3 (0.45)", "LAK, whole hole": "532.9 (0.87), 538.5 (0.72), 545.7 (0.39)"}, "edge_eV": {"r²SCAN, whole hole": 530.94, "r²SCAN, half a hole": 530.69, "LAK, whole hole": 530.89}, "mean_energy_eV": {"r²SCAN, whole hole": 538.2, "r²SCAN, half a hole": 538.25, "LAK, whole hole": 538.2}}, "absorption_with_the_defect": {"cross-section_in_Mb_at_every_0.5_eV_from_528_eV": {"r²SCAN, whole hole": "0.00 0.00 0.00 0.00 0.00 0.00 0.00 0.01 0.02 0.08 0.19 0.39 0.63 0.79 0.88 0.91 0.94 1.03 1.03 0.90 0.87 0.96 1.01 0.90 0.80 0.77 0.72 0.59 0.48 0.40 0.35 0.33 0.33 0.30 0.29 0.31 0.34 0.34 0.34 0.37 0.39", "r²SCAN, half a hole": "0.00 0.00 0.00 0.00 0.00 0.00 0.01 0.02 0.05 0.12 0.22 0.36 0.51 0.65 0.73 0.74 0.70 0.71 0.82 0.86 0.88 0.99 1.10 1.15 1.20 1.19 1.06 0.91 0.76 0.61 0.51 0.47 0.41 0.36 0.37 0.40 0.39 0.37 0.40 0.44 0.44", "LAK, whole hole": "0.00 0.00 0.00 0.00 0.00 0.00 0.00 0.01 0.02 0.07 0.17 0.36 0.60 0.79 0.90 0.94 0.96 1.05 1.05 0.88 0.81 0.89 0.97 0.88 0.77 0.73 0.71 0.60 0.48 0.40 0.36 0.33 0.34 0.32 0.29 0.31 0.33 0.34 0.33 0.36 0.39"}, "peaks_in_eV_(and_Mb)": {"r²SCAN, whole hole": "536.7 (1.05), 538.9 (1.01)", "r²SCAN, half a hole": "535.3 (0.75), 540.2 (1.21)", "LAK, whole hole": "536.7 (1.07), 539.0 (0.97)"}, "edge_eV": {"r²SCAN, whole hole": 533.18, "r²SCAN, half a hole": 533.13, "LAK, whole hole": 533.23}, "mean_energy_eV": {"r²SCAN, whole hole": 539.18, "r²SCAN, half a hole": 539.78, "LAK, whole hole": 539.19}}, "change_from_the_perfect_film_eV": {"edge": {"r²SCAN, whole hole": 2.24, "r²SCAN, half a hole": 2.44, "LAK, whole hole": 2.34}, "mean energy": {"r²SCAN, whole hole": 0.98, "r²SCAN, half a hole": 1.53, "LAK, whole hole": 0.98}}, "run_times": ["r²SCAN ground state, with core levels and field gradients, in VASP, 2 runs (180 to 181 atoms): 623 to 911 s each on 16 vCPUs (AMD EPYC, Intel Xeon).", "r²SCAN single point with a core hole, and its absorption at that density, in VASP, 2 runs (180 to 181 atoms): 1,980 to 2,784 s each on 16 vCPUs (AMD EPYC, Intel Xeon).", "r²SCAN single point with half a core hole, and its absorption at that density, in VASP, 2 runs (180 to 181 atoms): 2,239 to 2,638 s each on 16 vCPUs (AMD EPYC, Intel Xeon).", "LAK single point with a core hole, and its absorption at that density, in VASP, 2 runs (180 to 181 atoms): 2,541 to 3,630 s each on 16 vCPUs (AMD EPYC, Intel Xeon).", "LAK ground state, with core levels and field gradients, in VASP, 2 runs (180 to 181 atoms): 540 to 967 s each on 16 vCPUs (AMD EPYC, Intel Xeon)."]}